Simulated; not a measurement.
{"formula": "La3IrIn", "space_group": "Cm", "property": "magnetic ground state among collinear orders", "method": {"name": "r²SCAN", "program": "dft", "known_error": "On metals with no moment on V to Ni or in an f shell in our tests, it told rightly whether a magnet has a net moment or is an antiferromagnet in 4 of 7, gave moments to 7 of 18 that have no magnetic order, and made weak magnets' moments several times too large. Its competing phases and elements may have used any of our builds. Put on one zero, their energies agreed within 0.13 meV per atom in nine of ten, but about one magnetic run in fifty ended in another state."}, "notes": ["The moments are spins alone, and a site's is that within a sphere whose radius is about 0.4 of its atom's shortest bond.", "A label such as La3 counts that element's sites, in the structure's order.", "The values leave out spin–orbit coupling."], "caution": "Some of these results are doubtful; see the notes after them.", "structure": {"cell": {"a": 17.122, "b": 3.964, "c": 9.023, "beta": 101.35}, "sites": [["La", "2a", 0, 0, 0], ["La", "2a", 0.0945, 0, 0.5026], ["La", "2a", 0.1996, 0, 0.1642], ["La", "2a", 0.299, 0, 0.8578], ["La", "2a", 0.4202, 0, 0.2849], ["La", "2a", 0.8011, 0, 0.5096], ["Ir", "2a", 0.5843, 0, 0.2421], ["Ir", "2a", 0.835, 0, 0.0916], ["In", "2a", 0.4591, 0, 0.6702], ["In", "2a", 0.6337, 0, 0.8303]], "relaxed_in": "r²SCAN", "starting_structure": "a calculated one from the Alexandria database"}, "values": {"magnetic_order": "antiferromagnetic", "kind_of_order_is_decided_in_this_method": true, "net_moment_μB_per_formula_unit": 0.0, "site_moments_μB": {"La3": [0.05, -0.05], "La4": [0.04, -0.04]}, "list_of_orders": [{"order": "the ground state's order", "energy_meV_per_magnetic_atom": -13.9}, {"order": "no moments", "energy_meV_per_magnetic_atom": 0}]}, "ground_state": {"method": "r²SCAN", "program": "dft", "energy_above_hull_meV_per_atom": 53}, "notes_on_the_results": {"notes": ["By their coarse meshes of k-points, the list's energies can be several meV off.", "Another structure of this formula, one from OQMD in space group Cmmm, lies 43 meV per atom below the crystal.", "Spins are opposed in all of the La3–La4 pairs at 3.52 Å and in none of the La3–La3 pairs at 3.96 Å. The spins form (100) layers 1.7 to 6.7 Å apart, two up and two down. Only some starts reach its moments, and DFT often gives such a metal moments that the real one lacks, so this one's may not be real.", "This is the lowest state found from seven collinear starts. The list's distances and energies, per magnetic atom, are from rougher runs with fewer k-points, on the structure relaxed from parallel spins. With the two compared states relaxed and with the full k-points, this state lies 17.5 meV per magnetic atom below the state without moments. The atoms that count as magnetic here are 1/3 of the La."]}}